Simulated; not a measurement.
{"property": "formation energy and charge levels of a defect in a 2D semiconductor or insulator", "host": "monolayer WS₂ (2H)", "formula": "WS2", "defect": "an adatom of B", "symbol": "B_ad", "series": ["Adatoms on monolayer WS₂, with what is put in changing", "Monolayers with B as an adatom, with the host changing"], "method": "Plane-wave PAW DFT in our DFT code, on a free-standing monolayer that repeats only in its plane, with no symmetry and no vibrations. r²SCAN+rVV10 made 116 rough relaxations in a cell of 48 sites at one k-point, from different sites, remade bonds, random moves and net spins, and from the lowest neutral shapes among 120 relaxations in the learned potential PET-MAD and in another. r²SCAN+rVV10 relaxed the lowest few at each charge in the main cell of 108 sites at Γ, and HSE06, which has no dispersion here, relaxed the lowest few of those, and each charge's shape at the next. r²SCAN+rVV10 also tried HSE06's lowest. rev-vdW-DF2 relaxed only r²SCAN+rVV10's lowest, or failing that HSE06's. Each of these three functionals has its own lattice, which is held. Forces were brought under 0.025 eV/Å. The charges from −2 to +2 were tried. The screened hybrid is a single point on HSE06's structure. It is r²SCAN with a share of exact exchange that follows the sheet's calculated screening, from 7% at short range to 100% at long range. Spin–orbit coupling is only in the values that name it, which are single points with any moment along the normal. Each listed charge's lowest state in the main cell was tested by our DFT code's search for lower electronic states. A charged cell is corrected to a lone defect by our own form of the dielectric-slab correction (after Komsa and others, Phys. Rev. X 4, 031044), with r²SCAN+rVV10's static polarisabilities and the far atoms' potentials.", "lab_check_and_known_error": "This kind missed its lab check for levels, sites and ionisation energies, and passed it for the type of doping. The levels were measured by tunnelling in Mo and W dichalcogenides on substrates, while these sheets are free, and are themselves uncertain by 0.1 to 0.35 eV. With spin–orbit shifts added, HSE06's one-electron levels missed 21 measured depths by 0.30 eV on average (14% of the gap, against a mark of 10%), mostly by being shallower, and ordered 87% of clearly different pairs rightly. Its charge transition levels missed 12 by 0.29 eV (15%), the screened hybrid's by 0.27 (14%), and both ordered only 55% rightly. HSE06 had the measured type of doping in 24 of 26 cases, and the site, shape or spin in 10 of 14, some of them measured on thicker crystals, and two hosts' ionisation energies missed by 3% on average. Before doubtful measurements were set aside those were 25 of 29, 10 of 15 and, for three hosts, 6%. No formation energy was checked against a measurement. In r²SCAN+rVV10, and mostly in Mo and W dichalcogenides, a cell about twice as large moved formation energies and levels by 0.02 eV on average (under 1% of the mean energy or gap), though a shallow carrier's can move by 0.2. In that functional VASP repeated 49 formation energies to 0.02 eV on average (0.7% of their mean size), and 99 levels to under 0.01 eV (0.3% of the gap). In 59 cases from across this kind, a search with three times the starts found an HSE06 state that was over 0.1 eV lower (4% of a typical gap) at 10 of 195 charges, by up to 0.85 eV, though at none in a Mo or W dichalcogenide.", "definitions": "A defect counts as named while its guests stay near their sites and no other atom leaves its own by most of a bond. Other defects of the same atoms, such as swaps, weren't searched in full. Charge transition levels are thermodynamic, between the lowest shapes and spins found at each charge, and include the weakly screened energy of charging a sheet in vacuum. Of the band gaps, only the screened hybrid's and G₀W₀'s have that energy too, so a level just beyond another method's edge (a negative depth) can be inside a free sheet's gap. The screened hybrid's depths can be a few tenths of an eV too large, as its gap is mostly wider than G₀W₀'s and lacks spin–orbit coupling. A substrate or a dielectric would narrow the gap, and make donors and acceptors shallower. A carrier spreads over the cell if its mean weight on the outer half of the atoms is over 60% of that on all. A charge that is only such a carrier isn't counted, and a method that doesn't hold a charge has no value for its levels. A defect that is positive at mid-gap acts as a donor, and one that is negative as an acceptor, while a neutral one may still be a deep trap. There two charges are given where a level lies within 0.1 eV, and a neutral defect's spread carrier counts as given up. The screening length is 2π times the in-plane polarisability. One-electron levels are Kohn–Sham eigenvalues above that method's valence band, aligned by the far atoms with no charge correction. They're among the ten bands on either side of the last filled one, less those that spread over the cell. Without spin or spin–orbit coupling each holds two electrons. HSE06's solid reservoirs have r²SCAN+rVV10's cells, which are scaled to its own minimum unless they hold layers, chains or molecules. In a limit that is rich in one of the host's elements, the monolayer sets the other's, and no further compound is considered. A method in which the monolayer is unstable against its elements has no such limits. Heights count from the bent sheet, and nearest atoms are in Å from the defect's middle, with z along the normal. Moments are Hirshfeld's. A small v is a vacancy.", "notes": ["In HSE06 and r²SCAN+rVV10 neutral B_ad is metastable, since the same atoms are lower as another defect, which is described at the end. No barrier between them was calculated, and no other neutral value is of that form.", "In r²SCAN+rVV10 the level to the charge -2 lies well inside the conduction band, and isn't listed."], "host_values": {"lattice_constants_Å": {"HSE06": [3.159], "r²SCAN+rVV10": [3.17], "rev-vdW-DF2": [3.173]}, "bonds_in_HSE06_Å": {"W–S": [2.4]}, "band_gap_eV": {"HSE06": 2.36, "screened hybrid": 2.93, "r²SCAN+rVV10": 1.97, "rev-vdW-DF2": 1.86, "r²SCAN+rVV10 with spin–orbit coupling": 1.71, "G₀W₀ from r²SCAN, on HSE06's structure": 2.7}, "valence_band_from_the_vacuum_eV": {"HSE06": -6.11, "screened hybrid": -6.43, "r²SCAN+rVV10": -5.95, "rev-vdW-DF2": -5.93, "r²SCAN+rVV10 with spin–orbit coupling": -5.72}, "static_screening_length_in_r²SCAN+rVV10_Å": 37.7, "formation_energy_eV_per_formula_unit": {"HSE06": -2.74, "r²SCAN+rVV10": -2.55, "rev-vdW-DF2": -2.49}}, "formation_energy_when_neutral_eV": {"caution": "Some of these results are doubtful; see the notes after them.", "from α-B": {"HSE06": 4.26, "r²SCAN+rVV10": 4.22, "rev-vdW-DF2": 4.11}, "notes_on_the_results": {"caution": ["At the charge 0 the same atoms were 1.2 eV lower as another defect, in HSE06, which isn't counted."]}}, "energy_released_as_the_free_neutral_atom_joins_the_sheet_eV": {"HSE06": 1.95, "r²SCAN+rVV10": 2.07, "rev-vdW-DF2": 2.08}, "charge_with_the_Fermi_level_at_mid_gap": {"HSE06": "+1 or 0", "screened hybrid": "+1 or 0", "r²SCAN+rVV10": "+1 or 0", "rev-vdW-DF2": "+1 or 0"}, "charges_stable_within_the_gap": {"HSE06": [1, 0, -1], "screened hybrid": [1, 0, -1]}, "charge_transition_levels": [{"transition": "(+2/+1)", "from_the_vacuum_eV": {"HSE06": -6.5, "screened hybrid": -6.5, "r²SCAN+rVV10": -6.5, "rev-vdW-DF2": -6.65, "r²SCAN+rVV10 with spin–orbit coupling": -6.5}, "above_the_valence_band_eV": {"HSE06": -0.38, "screened hybrid": -0.07, "r²SCAN+rVV10": -0.55, "rev-vdW-DF2": -0.72, "r²SCAN+rVV10 with spin–orbit coupling": -0.78}, "below_the_conduction_band_eV": {"HSE06": 2.74, "screened hybrid": 2.99, "r²SCAN+rVV10": 2.52, "rev-vdW-DF2": 2.59, "r²SCAN+rVV10 with spin–orbit coupling": 2.49}}, {"transition": "(+1/0)", "caution": "Some of these results are doubtful; see the notes after them.", "from_the_vacuum_eV": {"HSE06": -4.94, "screened hybrid": -4.92, "r²SCAN+rVV10": -4.89, "rev-vdW-DF2": -4.93, "r²SCAN+rVV10 with spin–orbit coupling": -4.88}, "above_the_valence_band_eV": {"HSE06": 1.17, "screened hybrid": 1.51, "r²SCAN+rVV10": 1.06, "rev-vdW-DF2": 1.0, "r²SCAN+rVV10 with spin–orbit coupling": 0.84}, "below_the_conduction_band_eV": {"HSE06": 1.19, "screened hybrid": 1.41, "r²SCAN+rVV10": 0.91, "rev-vdW-DF2": 0.86, "r²SCAN+rVV10 with spin–orbit coupling": 0.87}, "notes_on_the_results": {"caution": ["At the charge 0 the same atoms were 1.2 eV lower as another defect, in HSE06, which isn't counted."]}}, {"transition": "(0/-1)", "caution": "Some of these results are doubtful; see the notes after them.", "from_the_vacuum_eV": {"HSE06": -3.9, "screened hybrid": -3.96, "r²SCAN+rVV10": -4.02, "rev-vdW-DF2": -4.11, "r²SCAN+rVV10 with spin–orbit coupling": -4.05}, "above_the_valence_band_eV": {"HSE06": 2.21, "screened hybrid": 2.47, "r²SCAN+rVV10": 1.93, "rev-vdW-DF2": 1.82, "r²SCAN+rVV10 with spin–orbit coupling": 1.67}, "below_the_conduction_band_eV": {"HSE06": 0.15, "screened hybrid": 0.46, "r²SCAN+rVV10": 0.04, "rev-vdW-DF2": 0.05, "r²SCAN+rVV10 with spin–orbit coupling": 0.04}, "notes_on_the_results": {"caution": ["At the charge 0 the same atoms were 1.2 eV lower as another defect, in HSE06, which isn't counted. At the charge -1 the same atoms were 2.0 eV lower as another defect, in r²SCAN+rVV10's rough search, which isn't counted."]}}], "agreement_of_the_methods": "HSE06, r²SCAN+rVV10 and rev-vdW-DF2 agree on the sign of the formation energy from the elements, and span 0.15 eV, or 4% of the largest. HSE06, screened hybrid, r²SCAN+rVV10 and rev-vdW-DF2 agree on its charge at mid-gap, though a level lies close to there. From the vacuum, the 4 functionals' (+2/+1) levels span 0.15 eV, or 6% of HSE06's gap. From the vacuum, the 4 functionals' (+1/0) levels span 0.05 eV, or 2% of HSE06's gap. From the vacuum, the 4 functionals' (0/-1) levels span 0.21 eV, or 9% of HSE06's gap.", "states": [{"charge": 2, "method": "HSE06", "net_spin_μB": 1, "structure": "One B lies 0.51 Å beyond the sheet's outer plane of atoms, in line with a site of W along the normal, with 3 S at 1.87 Å and 1 W at 2.18 Å.", "largest_moments_μB": ["B 0.34", "S 0.08", "S 0.08", "S 0.08", "W 0.05", "W 0.05", "W 0.05"], "Bader_charges_e": ["B +1.15"], "one_electron_levels_in_the_gap_eV": {"HSE06": ["0.01: up, filled, 48% on W, 41% on S, 11% on B", "1.79 (×2): up, empty, 56% on W, 39% on S, 5% on B", "2.23 (×2): up, empty, 52% on W, 45% on S", "0.97: down, empty, 40% on W, 37% on S, 22% on B", "1.91 (×2): down, empty, 56% on W, 40% on S", "2.28 (×2): down, empty, 52% on W, 45% on S"], "r²SCAN+rVV10 with spin–orbit coupling": ["0.46: empty", "1.12 (×2): empty", "1.20 (×2): empty", "1.54 (×2): empty", "1.58 (×2): empty", "1.64: empty"]}, "charge_correction_eV": 3.17, "nearest_atoms": ["B 0.00 0.00 2.08", "S -1.58 -0.91 1.65", "S 1.58 -0.91 1.65", "S 0.00 1.83 1.65", "W 0.00 0.00 -0.11", "S -3.19 1.84 1.57", "S 0.00 -3.68 1.58", "S 3.19 1.84 1.57"]}, {"charge": 1, "method": "HSE06", "net_spin_μB": 0, "structure": "One B lies 0.46 Å beyond the sheet's outer plane of atoms, in line with a site of W along the normal, with 3 S at 1.86 Å and 1 W at 2.13 Å.", "Bader_charges_e": ["B +1.07"], "one_electron_levels_in_the_gap_eV": {"HSE06": ["0.57: filled, 40% on W, 38% on S, 22% on B", "2.05 (×2): empty, 56% on W, 40% on S"], "r²SCAN+rVV10 with spin–orbit coupling": ["0.32 (×2): filled", "1.35 (×2): empty", "1.39 (×2): empty", "1.68 (×2): empty"]}, "charge_correction_eV": 0.79, "nearest_atoms": ["B 0.00 0.00 2.03", "S 0.00 1.83 1.70", "S 1.59 -0.92 1.70", "S -1.59 -0.92 1.70", "W 0.00 0.00 -0.10", "S -3.19 1.84 1.58", "S 3.19 1.84 1.58", "S 0.00 -3.68 1.58"], "next_states_found": [{"higher_by_eV": {"HSE06": 0.04}, "net_spin_μB": 0, "structure": "One B lies 0.10 Å beyond the sheet's outer plane of atoms, in a hollow, with 3 S at 1.80 and 1.94 (×2) Å and 1 W at 2.05 Å. Of the host's atoms, these have drawn apart: S–W from 2.40 to 3.24 Å."}]}, {"charge": 0, "method": "HSE06", "net_spin_μB": 1, "structure": "One B lies 0.04 Å beyond the sheet's outer plane of atoms, in line with a site of W along the normal, with 3 S at 1.84 (×2) and 1.95 Å and 1 W at 2.09 Å. Of the host's atoms, these have drawn apart: S–W from 2.40 to 3.06 Å (×2).", "largest_moments_μB": ["W 0.67", "S 0.05", "S 0.05"], "Bader_charges_e": ["B +1.09"], "one_electron_levels_in_the_gap_eV": {"HSE06": ["0.37: up, filled, 47% on W, 40% on S, 12% on B", "0.79: up, filled, 62% on W, 35% on S", "2.31: up, empty, 54% on W, 39% on S, 6% on B", "0.49: down, filled, 45% on W, 40% on S, 15% on B", "2.27: down, empty, 62% on W, 36% on S", "2.35: down, empty, 64% on W, 32% on S"], "r²SCAN+rVV10 with spin–orbit coupling": ["0.27: filled", "0.35: filled", "0.79: filled", "1.55: empty", "1.59: empty", "1.62: empty"]}, "nearest_atoms": ["B 0.00 0.00 1.53", "S -0.19 1.82 1.79", "S 1.48 -1.07 1.80", "S -1.69 -0.97 1.38", "W -0.29 -0.17 -0.53", "W 2.95 -0.11 0.00", "W 1.38 2.61 0.00", "S 2.96 1.71 1.56", "W 1.37 -2.83 -0.03", "W -1.77 2.60 -0.03", "S 1.49 -1.07 -1.69", "S -0.18 1.83 -1.69"], "next_states_found": [{"higher_by_eV": {"HSE06": 0.07}, "net_spin_μB": 1, "structure": "One B lies 0.24 Å beyond the sheet's outer plane of atoms, in line with a site of W along the normal, with 3 S at 1.82 and 1.88 (×2) Å and 1 W at 2.11 Å. Of the host's atoms, these have drawn apart: S–W from 2.40 to 3.02 Å."}]}, {"charge": -1, "method": "HSE06", "net_spin_μB": 0, "structure": "One B lies 1.53 Å from the sheet's middle plane, in line with a site of W along the normal, with 3 S at 1.82 and 1.92 (×2) Å and 1 W at 2.06 Å. Of the host's atoms, these have drawn together: W–W from 3.16 to 2.78 Å (×2). Of the host's atoms, these have drawn apart: S–W from 2.40 to 3.36 Å.", "Bader_charges_e": ["B +1.11"], "one_electron_levels_in_the_gap_eV": {"HSE06": ["0.13: filled, 64% on W, 35% on S", "0.24: filled, 53% on W, 38% on S, 9% on B", "1.20: filled, 61% on W, 37% on S"], "r²SCAN+rVV10 with spin–orbit coupling": ["0.05 (×2): filled", "0.15 (×2): filled", "0.98 (×2): filled"]}, "charge_correction_eV": 0.78, "nearest_atoms": ["B 0.00 0.00 1.50", "S 1.55 -0.89 1.84", "S -1.71 -0.86 1.60", "S -0.11 1.91 1.60", "W -0.60 0.35 -0.44", "S 1.32 -0.76 -1.45", "W 1.40 -2.66 0.04", "W 3.01 0.12 0.04", "W -1.73 -2.71 -0.02", "W 1.49 2.86 -0.02", "S -0.16 -3.59 1.57", "S 3.03 1.94 1.57", "W -3.33 -0.02 -0.11", "W -1.64 2.90 -0.11"], "next_states_found": [{"higher_by_eV": {"HSE06": 0.12}, "net_spin_μB": 2, "structure": "One B lies 0.03 Å beyond the sheet's outer plane of atoms, in line with a site of W along the normal, with 3 S at 1.87 Å and 1 W at 2.12 Å. Of the host's atoms, these have drawn apart: S–W from 2.40 to 2.94 Å (×3)."}, {"higher_by_eV": {"HSE06": 0.21}, "net_spin_μB": 0, "structure": "One B lies 0.27 Å beyond the sheet's outer plane of atoms, in line with a site of W along the normal, with 3 S at 1.80 and 1.90 (×2) Å and 1 W at 2.12 Å. Of the host's atoms, these have drawn apart: S–W from 2.40 to 3.09 Å."}]}], "lowest_neutral_shapes_of_the_search": [{"method": "r²SCAN+rVV10, roughly, in the small cell", "above_the_lowest_eV": 0.0, "net_spin_μB": 1, "structure": "One B lies 0.09 Å beyond the sheet's outer plane of atoms, in line with a site of W along the normal, with 3 S at 1.85 (×2) and 1.94 Å and 1 W at 2.10 Å. Of the host's atoms, these have drawn apart: S–W from 2.41 to 3.03 Å (×2)."}, {"method": "r²SCAN+rVV10, roughly, in the small cell", "above_the_lowest_eV": 0.01, "net_spin_μB": 1, "structure": "One B lies 0.25 Å beyond the sheet's outer plane of atoms, in line with a site of W along the normal, with 3 S at 1.82 and 1.90 (×2) Å and 1 W at 2.12 Å. Of the host's atoms, these have drawn apart: S–W from 2.41 to 3.09 Å."}, {"method": "r²SCAN+rVV10, roughly, in the small cell", "above_the_lowest_eV": 0.03, "net_spin_μB": 1, "structure": "One B lies 1.51 Å from the sheet's middle plane, bridging two atoms, with 2 S at 1.74 and 1.84 Å and 2 W at 2.07 and 2.59 Å. Of the host's atoms, these have drawn apart: S–W from 2.41 to 3.40 Å."}], "the_same_neutral_atoms_as_another_defect": {"lower_by_eV": {"HSE06": 1.17, "r²SCAN+rVV10": 1.24}, "method": "HSE06", "net_spin_μB": 1, "structure": "One S lies 1.14 Å outwards and 0.72 Å sideways from a site of S, with 1 B at 1.68 Å and 1 W at 2.76 Å. From it, that site's other neighbours are 2 W at 3.59 Å. One B lies 0.20 Å inwards and 0.27 Å sideways from a site of S, with 1 S at 1.68 Å and 3 W at 2.22 (×2) and 2.38 Å."}, "run_times": ["r²SCAN+rVV10 single point in our DFT code (48 atoms): 13 s on 4 vCPUs (AMD EPYC).", "r²SCAN+rVV10 rough relaxations of the search, up to eight in turn, in our DFT code, 23 runs (49 atoms): 110 to 3,796 s each on 4 vCPUs (AMD EPYC, Intel Xeon).", "relaxations with a learned potential, and not DFT (49 atoms): 12 s on one shared H100.", "relaxations with the learned potential PET-MAD, and not DFT (49 atoms): 99 s on 16 vCPUs (Intel Xeon).", "r²SCAN+rVV10 single point in our DFT code, 6 runs (108 to 109 atoms): 21 to 130 s each on 16 vCPUs (AMD EPYC, AMD EPYC 9755, Intel Xeon).", "r²SCAN+rVV10 relaxation in our DFT code, 18 runs (109 atoms): 42 to 356 s each on 16 vCPUs (AMD EPYC, Intel Xeon).", "HSE06 single point in our DFT code (108 atoms): 15 s on one H200.", "HSE06 relaxation in our DFT code, 13 runs (109 atoms): 12 to 33 s each on one H100.", "r²SCAN+rVV10 search for a lower electronic state in our DFT code, 6 runs (109 atoms): 196 to 384 s each on 16 vCPUs (AMD EPYC, Intel Xeon).", "HSE06 search for a lower electronic state in our DFT code, 7 runs (109 atoms): 27 to 58 s each on one H100.", "screened hybrid single point in our DFT code (108 atoms): 20 s on one H200.", "screened hybrid single point with a search for a lower electronic state in our DFT code, 4 runs (109 atoms): 32 to 72 s each on one H100.", "rev-vdW-DF2 single point in our DFT code (108 atoms): 19 s on 16 vCPUs (AMD EPYC).", "rev-vdW-DF2 relaxation with a search for a lower electronic state in our DFT code, 4 runs (109 atoms): 79 to 219 s each on 16 vCPUs (AMD EPYC, Intel Xeon).", "r²SCAN+rVV10 spin–orbit single point in our DFT code (108 atoms): 9 s on one H200.", "r²SCAN+rVV10 spin–orbit single point with a search for a lower electronic state in our DFT code, 4 runs (109 atoms): 16 to 31 s each on one H100."]}